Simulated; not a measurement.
{"film": "amorphous InGaZnO₄ of low density (5.24 g/cm³)", "defect": "one added H", "method": "Plane-wave PAW DFT in VASP 6.6.1, with the potentials In_d, Ga_d_GW, Zn, O and H, at 450 eV, in a periodic amorphous cell of about 72 metal atoms, made self-consistent at the one k-point (¼, ¼, ¼). Each run begins with a rough one in PBEsol, which in a charged cell gives a BRMIX warning, as it starts from neutral atoms. Every run is a single point at a structure that r²SCAN relaxed in our DFT code, in a cell that a learned potential had quenched. A defect's structure is a minimum from a search about one site. It needn't be the lowest there, nor its charge the stable one. The cell has one defect for about 100 O, and a uniform background cancels any charge. Its O are matched to the perfect film's by the least movement, which also names any vacant site, and a distance from the defect is from the nearest of that site and its H. r²SCAN and LAK are meta-GGAs, and HSE06 is a screened hybrid. A quadrupole coupling, as NMR sees it, is C_Q = eQV_zz/h, where V_zz is the largest principal value in size of the electric field gradient at the nucleus, with the atoms at rest and no spin. η is that tensor's asymmetry, from 0 to 1, and near 1 the sign of C_Q means little. Q is 2.85783 for ²H, −25.58 for ¹⁷O, 772 for ¹¹⁵In, 107 for ⁷¹Ga and 122 for ⁶⁷Zn, in mb (Pyykkö, Mol. Phys. 116, 1328, 2018), the last good to 8%. The cores are frozen, so their polarisation is left out. The atoms described are any H, any hydroxyl's O, the nearest metal to any H on metal and, where electrons are trapped, the nearby metal or pair of metals whose spheres gain most s electrons in r²SCAN. Beside an H, those must also match the metals that hold the electrons in our DFT code. If that leaves no O or no metal, the most changed one is added, which is that within 4 Å whose 1s level the defect moves most, up or down. In, Ga and Zn count as bonded to O within 2.65, 2.35 and 2.5 Å, and to H within 2.45, 2.2 and 2.25, and H to O within 1.3.", "film's_making": "The film is modelled by 8 cubic, periodic and stoichiometric cells of 168 atoms, with no surface and no hydrogen of their own. A learned potential cooled each from a melt, at 10 K/ps from 1,900 to 700 K, in a swollen box that it then released, which left it less dense, with wider voids. r²SCAN relaxed the cells to zero pressure, though a cube keeps a shear stress of about 1 GPa, and aged them: it put a vacancy (neutral, and +2) or a proton at each O, or a hydride beside each metal atom, relaxed, undid that and relaxed again, and kept any form that was over 0.04 eV lower with no O–O or metal–metal bond. A wider search can still find lower ones. A sputtered or ALD film isn't made so, and its structure may differ.", "known_errors": "Against PySCF's r²SCAN with all electrons in 11 small molecules, the gradients at In, Ga and Zn were on average 10 to 12% too small with the usual potentials, and 2 to 4% with semicore ones, which free the next s and p shells. With either they were about 4% too small at O, and 3% too large at H. In four cells of amorphous InGaZnO₄, semicore potentials raised In's by 10%, Ga's by 9% and Zn's by 4%. No value here is corrected for that. In five defects' cells with the usual potentials, a cutoff of 600 eV or four k-points moved an element's in r²SCAN by under 1% on average. No larger cell was tried, and no second code has repeated a film.", "lab_check": "Against seven measured couplings of Zn, Ga and O in crystalline oxides and hydroxides, r²SCAN's median miss was 20%, which misses our bar of 15%, LAK's 20% and HSE06's 18%. r²SCAN's were 20 to 26% too small at three Ga, 43% at the one Zn, and up to 17% too large at three O. With semicore potentials, which we tried afterwards, its median miss was 18%. We found none at In or H, or in a film.", "series": "Quadrupole couplings: added H atoms in amorphous InGaZnO₄ of low density (5.24 g/cm³)", "cell": {"name": "cell 3, site 140", "atoms_with_no_defect": "In24 Ga24 Zn24 O96", "side_Å": 13.47, "film's_density_g/cm³": 5.24}, "charge": "−1", "hydrogen_is": "a hydroxyl", "atoms_within_4_Å_of_the_defect_or_described_below,_by_their_numbers_in_this_cell,_xyz_in_Å": "H 168: 0.00 0.00 0.00; O 133: -0.29 -0.74 0.55; Zn 56: -1.05 -2.20 -0.50; O 140: 1.27 2.31 -0.05; Ga 46: 2.48 0.96 0.45; In 9: 0.53 -1.22 2.53; O 145: 2.18 0.01 2.00; O 160: 2.84 0.14 -1.12; O 154: -0.47 -2.04 -2.31; Ga 34: 0.22 3.07 1.26; Ga 40: -1.00 1.85 2.96; O 92: -0.83 -2.78 2.21; O 152: -0.86 0.11 3.57; O 73: -2.96 -2.48 0.11; Zn 52: 0.47 -1.11 -3.70; Zn 49: 2.60 1.27 -2.68", "about_this_form": ["Its H is bonded as at charge +1, and metals nearby trap the two further electrons. Except in Ga-rich films with no In, such forms nearly always lie over their site's form at +1 in HSE06, even with the Fermi level at the conduction edge.", "The film doesn't go back once this defect is undone, so its changes include a lasting rearrangement."], "nuclei": [{"nucleus": "²H of atom 168", "is": "a hydroxyl's H", "neighbours_(and_how_many_O_each_metal_has)": "nearest O at 0.963 and 2.64 Å; its O has Zn at 1.95 Å (4 O), In at 2.19 Å (6 O)", "C_Q_MHz": {"r²SCAN": 0.313, "LAK": 0.314, "HSE06": 0.315}, "η": {"r²SCAN": 0.07, "LAK": 0.07, "HSE06": 0.07}}, {"nucleus": "¹⁷O of atom 133", "is": "a hydroxyl's O", "neighbours_(and_how_many_O_each_metal_has)": "Zn at 1.95 Å (4 O), In at 2.19 Å (6 O); H at 0.963 Å", "from_the_defect_Å": 0.96, "in_the_perfect_film": "Ga at 1.82 Å (4 O), Ga at 1.85 Å (4 O), In at 2.29 Å (5 O)", "moved_from_there_Å": 2.56, "in_the_perfect_film_in_r²SCAN": {"C_Q_MHz": 4.69, "η": 0.28}, "C_Q_MHz": {"r²SCAN": -7.43, "LAK": -7.51, "HSE06": -7.48}, "η": {"r²SCAN": 0.85, "LAK": 0.74, "HSE06": 0.87}}, {"nucleus": "⁷¹Ga of atom 40", "is": "a metal with a share of the trapped electrons", "neighbours": "O at 1.85, 1.92 and 1.93 Å; nearest metal Ga at 2.42 Å", "from_the_defect_Å": 3.63, "in_the_perfect_film": "O at 1.79, 1.82, 1.84 and 1.86 Å; nearest metal In at 2.99 Å", "moved_from_there_Å": 0.5, "s_electrons_gained_in_r²SCAN": 0.1, "in_the_perfect_film_in_r²SCAN": {"C_Q_MHz": -16.1, "η": 0.12}, "C_Q_MHz": {"r²SCAN": -29.7, "LAK": -30.8, "HSE06": -31.3}, "η": {"r²SCAN": 0.11, "LAK": 0.12, "HSE06": 0.11}}, {"nucleus": "⁷¹Ga of atom 34", "is": "a metal with a share of the trapped electrons", "neighbours": "O at 1.84, 1.84 and 2.00 Å; nearest metal Ga at 2.42 Å", "from_the_defect_Å": 3.32, "in_the_perfect_film": "O at 1.82, 1.82, 1.85 and 1.95 Å; nearest metal Ga at 3.03 Å", "moved_from_there_Å": 0.2, "s_electrons_gained_in_r²SCAN": 0.09, "in_the_perfect_film_in_r²SCAN": {"C_Q_MHz": -18.3, "η": 0.99}, "C_Q_MHz": {"r²SCAN": 25.8, "LAK": 26.5, "HSE06": 26.8}, "η": {"r²SCAN": 0.33, "LAK": 0.37, "HSE06": 0.35}}], "other_atoms_within_4_Å": {"columns": "the atom (and its neighbours), its distance from the defect in Å, C_Q in MHz in the perfect film in r²SCAN, the same here in r²SCAN, LAK and HSE06, and η here in r²SCAN", "rows": ["Zn 56 (4 O) 2.49 28.4 24.2 24.6 24.4 0.01", "O 140 (Ga2Zn) 2.64 3.98 3.74 3.48 3.80 0.59", "Ga 46 (4 O) 2.69 19.3 16.1 16.2 16.8 0.78", "In 9 (6 O, was 5 O) 2.85 144 187 184 196 0.78", "O 145 (InGa2) 2.96 6.12 5.81 5.37 6.07 0.42", "O 160 (GaZn2) 3.05 -3.62 4.00 3.74 4.12 0.90", "O 154 (In2Zn2) 3.12 -2.21 2.19 1.96 2.24 0.63", "O 92 (In2Ga, was InGaZn) 3.64 5.27 -3.96 -3.76 -4.11 0.96", "O 152 (InGaZn2) 3.68 2.90 3.08 2.84 3.25 0.29", "O 73 (In2GaZn) 3.86 -2.52 -3.15 -2.87 -3.31 0.57", "Zn 52 (4 O) 3.89 -20.9 -20.6 -20.8 -21.6 0.64", "Zn 49 (4 O) 3.94 42.4 44.6 45.3 45.5 0.34"]}, "run_times": ["r²SCAN ground state, with core levels and field gradients, in VASP, 2 runs (168 to 169 atoms): 925 to 1,158 s each on 16 vCPUs (AMD EPYC, Intel Xeon).", "LAK ground state, with core levels and field gradients, in VASP (169 atoms): 877 s on 16 vCPUs (AMD EPYC).", "HSE06 ground state, with core levels and field gradients, in VASP (169 atoms): 2,147 s on 16 vCPUs (AMD EPYC)."]}